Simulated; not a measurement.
{"formula": "Ba3YRu2O9", "space_group": "P6_3/mmc", "property": "surface energy and band edges", "of": {"face": "(0 0 0 1)", "terminations": ["BaO3, with Ru at 1.28 Å beneath it as cut", "Ru, with Ba at 0.92 Å beneath it as cut"]}, "method": {"name": "r²SCAN on a slab", "program": "dft"}, "notes": ["The cut breaks 19.8 Ba–O (2.85 to 2.95 Å), 9.9 Ru–O (2.04 Å) and 3.3 Ru–Ru (2.55 Å) bonds per nm², for the two new faces together.", "The slab's two sides differ, so its energy and stress are their means, and any pair of numbers is in the order of the terminations.", "The slab is bare and stoichiometric. A learned potential (PET-OMat) chose its cut.", "The remaining notes are on the crystal's structure and ground state.", "r²SCAN can choose the wrong magnetic order, or give one to a crystal that really has none."], "caution": "Some of these results are doubtful; see the notes after them.", "structure": {"cell": {"a": 5.911, "c": 14.463}, "sites": [["Ba", "2b", 0, 0, 0.25], ["Ba", "4f", "1/3", "2/3", 0.0982], ["Y", "2a", 0, 0, 0], ["Ru", "4f", "1/3", "2/3", 0.6617], ["O", "6h", 0.5111, 0.0222, 0.25], ["O", "12k", 0.1757, 0.3514, 0.5886]], "relaxed_in": "r²SCAN", "starting_structure": "a calculated one from the Materials Project", "slab": {"atoms": 60, "thickness_A": 28.9, "surface_cell": {"a": 5.91, "b": 5.91, "gamma": 120.0}}}, "values": {"mean_surface_energy_J_per_m2": null, "ionisation_energy_eV": null, "electron_affinity_eV": null}, "ground_state": {"method": "r²SCAN", "program": "dft", "energy_above_hull_meV_per_atom": 0, "magnetic_order": "antiferromagnetic"}, "notes_on_the_results": {"notes": ["As cut, the slab has an electric field inside, from a polar cut or from charge that passes between its sides, and it wasn't relaxed. Another termination of this face needn't have one. Such a field tilts a slab's levels, and makes its energy depend on its thickness. So its figures are unreliable, and none is given as a value.", "The remaining notes are on the crystal's structure and ground state.", "Without a U, the gap in r²SCAN of a compound with moments on an open d shell can be several times too narrow.", "The ground state leaves out spin–orbit coupling, which is strong on Ru, and can change or remove the moments, and with them the order and any gap."], "on_the_method": {"known_error": "None applies, since it gives no value."}}, "run_times": {"this_property": ["The learned potential PET-OMat, first guess at the structure, which DFT may not use (30 atoms): 9 s on 4 vCPUs (AMD EPYC).", "The learned potential PET-OMat, screening and relaxations of candidate slabs, 5 runs: from 88 s (at most 96 atoms, 1 face) to 13 min (at most 200 atoms, 8 faces) on 16 vCPUs, summing to 21 min.", "r²SCAN single point, 22 runs (spin-polarised): from 16 s (30 atoms, 75 k-points) to 14 min (90 atoms, 40 k-points, cell with vacuum) on 16 vCPUs (AMD EPYC), summing to 97 min.", "r²SCAN single point, 6 runs (150 atoms, 40 k-points, spin-polarised, cell with vacuum): 13 to 31 min each on 32 vCPUs, summing to 2.2 h.", "r²SCAN single point, 2 runs (30 atoms, spin-polarised): 16 s (560 k-points) and 18 s (640 k-points) on one H100 GPU.", "r²SCAN single point, 2 runs (30 atoms, spin-polarised): 3.8 min (90 k-points) and 6.2 min (70 k-points) on 4 vCPUs (Intel Xeon).", "r²SCAN single point, 2 runs (60 atoms, spin-polarised): 50 s (45 k-points) and 74 s (10 k-points, cell with vacuum) on 16 vCPUs (AMD EPYC).", "r²SCAN relaxation in a fixed cell, 10 runs (spin-polarised, cell with vacuum): from 1.7 min (60 atoms, 8 k-points, 6 steps) to 11 min (150 atoms, 8 k-points, 6 steps) on 16 vCPUs (AMD EPYC), summing to 57 min.", "r²SCAN relaxation in a fixed cell, 2 runs (150 atoms, 21 k-points, spin-polarised, cell with vacuum): 13 min (7 steps) and 19 min (9 steps) on 32 vCPUs (AMD EPYC).", "r²SCAN single point with band energies, 4 runs (spin-polarised): from 15 s (30 atoms, 50 k-points, bands at 1 k-point) to 8.1 min (120 atoms, 15 k-points, bands at 18 k-points, cell with vacuum) on 16 vCPUs (AMD EPYC), summing to 21 min.", "r²SCAN single point with band energies (30 atoms, 32 k-points, bands at 1 k-point, spin-polarised): 29 s on 4 vCPUs (AMD EPYC).", "HSE06 single point with band energies (30 atoms, 32 k-points, bands at 2 k-points, spin-polarised): 3.0 min on 16 vCPUs (AMD EPYC).", "HSE06 single point, 3 runs (60 atoms, spin-polarised, cell with vacuum): from 6.5 min (6 k-points) to 11 min (8 k-points) on 16 vCPUs (AMD EPYC), summing to 25 min.", "HSE06 single point, 2 runs (90 atoms, 8 k-points, spin-polarised, cell with vacuum): 30 to 33 min each on 32 vCPUs (Intel Xeon).", "r²SCAN relaxation in a fixed cell (60 atoms, 8 k-points, spin-polarised, cell with vacuum, 9 steps): 2.0 min on 16 vCPUs (AMD EPYC 9R45).", "Together these used 184 vCPU-hours and 34 s of an H100.", "These runs were for 9 cuts of its faces together."]}}